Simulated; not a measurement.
{"formula": "C10H18N2O7", "space_group": "Pc", "property": "orbital make-up of the electronic states", "method": {"name": "r²SCAN+rVV10, with Löwdin's projections of the states", "program": "our DFT code", "known_error": "In our tests on 61 crystals, our DFT code and VASP agreed within 0.05 eV on a centre and 1 point on a share nine times in ten, but another choice of orbitals often changes a share by 10 to 60% of itself, and typically moves a centre by 0.1 eV, or by 0.3 for an early metal's d and 0.7 for a metal's p."}, "notes": ["Our DFT code projects the states on free atoms' orbitals, made orthogonal by Löwdin's method, and our own script averages over energy, so counts and shares are approximate.", "A shell's centre is the mean energy of the middle 80% of its filled states, over all its element's atoms, and its marks are the means around their 10% and 90% points. Its count includes its share of the bonds, so a formally empty shell has one too.", "Energies are from the valence-band top, and states are counted down to −12 eV. A shell may have gaps between its marks, so its centre is a mean and needn't be a level. Weight in a distant band can pull a mark far out, and the centre too.", "The shares of the highest filled and the lowest empty state are means over any states that are degenerate with them. Those within 0.3 eV can differ, since a flatter band nearby can outweigh that state.", "The rest of the states lies in shells that aren't named, such as most elements' outer s, or in no orbital, as between the atoms.", "The remaining notes are on the crystal's structure and ground state.", "The gap in r²SCAN+rVV10 is typically 20 to 30% too narrow, by our tests."], "caution": "Some of these results are doubtful; see the notes after them.", "structure": {"cell": {"a": 7.043, "b": 8.059, "c": 10.266, "beta": 105.71}, "sites": [["C", "2a", 0, 0.0201, 0], ["C", "2a", 0.0964, 0.1317, 0.9198], ["C", "2a", 0.2493, 0.4444, 0.1336], ["C", "2a", 0.2821, 0.3743, 0.2753], ["C", "2a", 0.4901, 0.0973, 0.7612], ["C", "2a", 0.516, 0.2171, 0.4533], ["C", "2a", 0.6304, 0.4606, 0.3422], ["C", "2a", 0.6625, 0.1207, 0.8877], ["C", "2a", 0.7229, 0.152, 0.509], ["C", "2a", 0.7851, 0.4278, 0.2666], ["H", "2a", 0.0358, 0.2576, 0.91], ["H", "2a", 0.0817, 0.0963, 0.5235], ["H", "2a", 0.1575, 0.1217, 0.748], ["H", "2a", 0.1841, 0.268, 0.2721], ["H", "2a", 0.252, 0.1407, 0.9763], ["H", "2a", 0.2522, 0.4659, 0.3457], ["H", "2a", 0.4065, 0.1181, 0.4301], ["H", "2a", 0.4816, 0.2972, 0.5295], ["H", "2a", 0.5169, 0.2351, 0.2554], ["H", "2a", 0.5453, 0.4292, 0.8023], ["H", "2a", 0.6121, 0.1566, 0.9754], ["H", "2a", 0.7008, 0.4813, 0.4495], ["H", "2a", 0.7321, 0.0913, 0.6051], ["H", "2a", 0.7519, 0.2214, 0.8648], ["H", "2a", 0.7993, 0.0892, 0.3356], ["H", "2a", 0.8312, 0.2516, 0.5279], ["H", "2a", 0.9914, 0.0786, 0.0939], ["H", "2a", 0.9904, 0.4761, 0.6514], ["O", "2a", 0.0713, 0.0588, 0.7908], ["O", "2a", 0.0776, 0.4871, 0.5817], ["O", "2a", 0.3748, 0.4311, 0.0723], ["O", "2a", 0.3717, 0.2167, 0.7345], ["O", "2a", 0.4829, 0.0324, 0.1924], ["O", "2a", 0.8283, 0.2822, 0.2457], ["O", "2a", 0.8592, 0.4421, 0.7308], ["N", "2a", 0.4903, 0.3178, 0.3271], ["N", "2a", 0.7927, 0.0273, 0.4235]], "relaxed_in": "r²SCAN+rVV10", "starting_structure": "a measured one from the Crystallography Open Database"}, "values": {"filled_shells": {"C 2p": {"electrons_per_atom": 2.5, "centre_eV": -5.25, "lower_mark_eV": -8.5, "upper_mark_eV": -2.6}, "H 1s": {"electrons_per_atom": 0.6, "centre_eV": -5.36, "lower_mark_eV": -9.5, "upper_mark_eV": -2.7}, "O 2p": {"electrons_per_atom": 4.7, "centre_eV": -2.82, "lower_mark_eV": -7.1, "upper_mark_eV": -0.3}, "N 2p": {"electrons_per_atom": 3.1, "centre_eV": -6.74, "lower_mark_eV": -10.1, "upper_mark_eV": -3.4}}, "shares_within_0.3_eV_of_the_valence_band_top_percent": {"O 2p": 84, "C 2p": 9, "H 1s": 3, "N 2p": 1, "the rest": 3}, "shares_within_0.3_eV_of_the_conduction_band_bottom_percent": {"C 2p": 50, "O 2p": 33, "H 1s": 10, "the rest": 7}, "shares_of_the_highest_filled_state_percent": {"O 2p": 89, "C 2p": 6, "H 1s": 2, "N 2p": 1, "the rest": 2}, "shares_of_the_lowest_empty_state_percent": {"C 2p": 48, "O 2p": 32, "H 1s": 12, "N 2p": 1, "the rest": 7}}, "ground_state": {"method": "r²SCAN+rVV10", "program": "our DFT code", "energy_above_hull_meV_per_atom": 168, "magnetic_order": "none"}, "notes_on_the_results": {"notes": ["What a shell has below the lowest energy that is counted, as in the 2s bands of N, O and F, is left out, so its count can be short. That limit may run through a band here, so the marks and centres of N 2p may depend on it."]}, "run_times": {"this_property": ["Our DFT code, r²SCAN+rVV10 single point with density of states (74 atoms, 36 k-points, 336-point k-mesh for the density of states): 2.8 min on 16 vCPUs (AMD EPYC)."]}}